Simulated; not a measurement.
{"property": "adsorption energy", "adsorbate": "Sn(NMe2)4", "adsorbate_name": "tetrakis(dimethylamido)tin", "adsorbate_formula": "C8H24N4Sn", "surface": "bare Ir(111)", "series": ["Adsorption of the compounds M(NMe2)4 on bare Ir(111), changing the central atom M", "Adsorption of Sn(NMe2)4 on the close-packed faces of bare metals, changing the metal"], "definition": "The energy of the slab with one adsorbate, less those of the relaxed clean slab and the free adsorbate, so that a negative one means binding. It has no zero-point, thermal or spin–orbit term.", "method": "Plane-wave PAW DFT, with a dipole correction and Gaussian smearing of 0.2 eV, extrapolated to none. r²SCAN+rVV10 relaxed the slabs at a cutoff of 570 eV with a shifted 2×2 mesh, and their energies are single points with a shifted 3×3 mesh. rev-vdW-DF2 and vdW-DF2 each relaxed the lowest structure and its references again, with no search of its own (so a looser form may be lower in it) and with the slab scaled to its own lattice, at 510 eV (570 for vdW-DF2). The free adsorbate is in a box, at Γ with 0.01 eV of smearing, relaxed from a conformer that the learned potential OrbMol chose. The DFT code's cutoffs are the middle of a smooth edge, and its single points have its search for lower electronic states. The slab's runs have no spin.", "slab": "The slab was cut from the bulk crystal, with 4 atomic layers. The lowest 2 are held at the bulk's places. Its cell has 64 Ir, and one adsorbate on one side, which is 0.98 per nm².", "search": "The learned potential PET-MAD with D3 and another learned potential proposed poses from 240 starts and 48 further moves. DFT took a few steps in 8 trials, and went on to relax 3. The search was for the whole molecule, and didn't look for its reactions, whose products may lie much lower. Starts were put in contact, so a barrier may lie between the gas and a structure here.", "known_errors": "Against 16 measured energies of NH₃ and small organic molecules on Cu, Ag, Au and Pt, r²SCAN+rVV10 failed our check. It missed them by 0.22 eV on average (31% of their mean), always binding too strongly, and changes between like cases by 0.22 eV (42%). The other methods' errors in the energies were 11% in rev-vdW-DF2, 34% in vdW-DF2 and 55% in RPBE (4 cases). None of those adsorbates had Sn. Against the RPA on its own structures, on Cu, Ru, Mo and TiN, r²SCAN+rVV10 bound molecules more strongly by 0.42 eV on average (44%, in 38 cases), and atoms and radicals by 0.45 eV (12%, in 17). rev-vdW-DF2 did so by 21% and 13%. In 70 random cases, two searches that were at least as thorough as this one differed by over 0.05 eV in five (by up to 1.2 eV, or about 50%), and in a sixth only one of them found a minimum with the molecule whole. So a lower structure is missed in a few per cent or more. In 25 cases, 1.3 to 2 times the area moved the energy by 0.02 eV on average (1%), and 0.19 at most. On ten metallic faces two more held layers moved CO's and O's energies by 0.06 eV on average (2%), and by 0.13 at most. ", "doubts": ["Some of these results are doubtful; see the notes after them."], "adsorption_energy_eV": {"r²SCAN+rVV10": -4.53, "rev-vdW-DF2": -3.94, "vdW-DF2": -2.81}, "agreement": "The 3 functionals agree on the sign. They span 1.72 eV, or 38% of r²SCAN+rVV10's value.", "lower_product_from_another_start": {"about": "So in r²SCAN+rVV10 the whole adsorbate is at best metastable. The barrier to this wasn't calculated and may be high, and other products may lie lower.", "binding": "It is split into C6H18N3Sn (bonded to the surface's Ir) and C2H6N (bonded to the surface's Ir). Within the adsorbate 1 Sn–N bond opened.", "energy_from_the_same_zero_eV": {"r²SCAN+rVV10": -4.65, "rev-vdW-DF2": -4.09, "vdW-DF2": -3.0}}, "in_r²SCAN+rVV10": {"geometry": {"about": "A bond here is a distance within 0.4 Å of the sum of two covalent radii, or 0.3 Å with H.", "binding": "Its Sn is bonded to 2 Ir of the surface; 2 of its N are each bonded to 1 Ir of the surface.", "bonds_to_the_surface": {"adsorbate Sn (which had bonds to 4 N) to surface Ir": {"ang": [2.77, 2.77], "bond_index_ICOBI": [0.34, 0.34]}, "adsorbate N (which had bonds to 2 C and 1 Sn) to surface Ir": {"ang": [2.11, 2.11], "bond_index_ICOBI": [0.5, 0.49]}}, "height_of_its_lowest_N_over_the_outermost_Ir_ang": 2.22, "its_most_changed_bonds_free_and_adsorbed_ang": {"Sn–N": [[2.033, 2.402], [2.033, 2.399], [2.033, 2.079], [2.033, 2.078]], "C–N": [[1.451, 1.461], [1.451, 1.461], [1.451, 1.443], [1.451, 1.459]]}, "largest_move_in_the_slab_but_for_H_ang": {"Ir": 0.14}, "shortest_distance_to_its_periodic_images_ang": 3.16}, "parts_of_the_energy_eV": {"straining_the_slab": 0.25, "straining_the_adsorbate": 2.7, "between_its_periodic_images_without_the_slab": -0.07, "joining_the_two_in_those_shapes": -7.41}, "rVV10's_term_within_the_whole_eV": -1.51, "bader_charges_e": {"net_on_the_adsorbate's_atoms": 0.1, "at_its_closest_bonds_before_and_after": {"adsorbate Sn (which had bonds to 4 N)": [2.14, 1.8], "adsorbate N (which had bonds to 2 C and 1 Sn)": [-1.23, -1.07], "surface Ir": [-0.07, -0.23]}}, "dipole_of_the_free_adsorbate_debye": 0.0, "work_function_clean_and_covered_eV": [5.63, 4.23], "d_band_centre_of_the_clean_site_from_the_fermi_level_eV": {"Ir": -2.32}, "other_relaxed_structures": [{"binding": "Its Sn is bonded to 1 Ir of the surface; 3 of its N are each bonded to 1 Ir of the surface.", "closest_bonds": ["adsorbate Sn (which had bonds to 4 N) to surface Ir, 2.52 Å", "adsorbate N (which had bonds to 2 C and 1 Sn) to surface Ir, 2.14 Å"], "energy_from_the_same_zero_eV": -4.39}], "structure": {"about": "In Å, from the slab's nearest atom, with z along the outward normal.", "cell_ang": [[10.844, 0.0, 0.0], [-5.422, 9.391, 0.0], [0.0, 0.0, 31.0]], "adsorbate": ["Sn -2.06 -1.20 2.31", "C -0.70 -2.03 4.94", "N -1.30 -2.52 3.72", "C -0.79 -3.84 3.39", "H 0.39 -2.21 4.97", "H -1.13 -2.54 5.82", "H -0.87 -0.96 5.06", "H -1.18 -4.20 2.44", "H -1.07 -4.56 4.17", "H 0.31 -3.85 3.31", "C -4.09 -3.74 2.71", "N -4.12 -2.41 2.11", "C -5.25 -1.69 2.68", "H -3.98 -3.66 3.79", "H -3.26 -4.33 2.32", "H -5.02 -4.29 2.48", "H -6.21 -2.12 2.33", "H -5.23 -1.77 3.78", "H -5.23 -0.64 2.40", "C -0.03 1.36 2.70", "N 0.00 0.02 2.11", "C 1.14 -0.69 2.68", "H 0.90 1.91 2.46", "H -0.87 1.94 2.32", "H -0.13 1.28 3.79", "H 1.11 -1.75 2.40", "H 1.13 -0.59 3.77", "H 2.09 -0.26 2.31", "C -3.40 -0.36 4.95", "N -2.81 0.14 3.72", "C -3.33 1.44 3.39", "H -3.22 -1.43 5.07", "H -4.48 -0.18 4.99", "H -2.96 0.16 5.82", "H -2.95 1.80 2.44", "H -3.05 2.17 4.17", "H -4.43 1.46 3.32"], "nearest_atoms_of_the_slab": ["Ir 0.00 0.00 0.00", "Ir -4.13 -2.40 -0.01", "Ir 2.70 -0.02 -0.14", "Ir -1.40 2.34 -0.14", "Ir -2.73 -4.74 -0.14", "Ir -6.84 -2.39 -0.14", "Ir -5.47 0.00 -0.14", "Ir 1.32 -2.39 -0.14", "Ir 1.33 2.34 -0.15", "Ir -5.48 -4.73 -0.15", "Ir -1.39 -2.39 -0.09", "Ir -2.77 -0.01 -0.09", "Ir -4.11 2.33 -0.14", "Ir -0.03 -4.72 -0.14", "Ir -2.75 4.67 -0.14", "Ir -1.39 -7.07 -0.13"]}}, "as_the_other_functionals_relaxed_it": {"rev-vdW-DF2": {"lattice_longer_by_percent": 0.6, "binding": "2 of its N are each bonded to 1 Ir of the surface; its Sn is bonded to 2 Ir of the surface.", "bond_from_its_N_to_Ir_ang": 2.12}, "vdW-DF2": {"lattice_longer_by_percent": 4.0, "binding": "2 of its N are each bonded to 1 Ir of the surface; its Sn is bonded to 2 Ir of the surface.", "bond_from_its_N_to_Ir_ang": 2.18}}, "orbital_levels_from_the_vacuum_eV": {"about": "An empty level within 1.2 eV of the vacuum is left out.", "r²SCAN+rVV10": {"free_adsorbate": {"highest_filled": -4.72}}}, "notes_on_the_results": {"doubts": ["It counts as whole, but has 2 Sn–N bonds stretched by over 18%, and so has gone part of the way to a reaction."]}, "runs_below": "They are those on the slab with its adsorbate, and any that ran out of memory. The references' had like inputs, and are left out with their warnings. The first steps were stopped after six on purpose, which the DFT code can call a failure.", "run_times": ["run in the DFT code that needed more memory, 2 runs: 44 to 1,537 s each on 8 vCPUs (AMD EPYC, Intel Xeon).", "relaxations with a learned potential, and not DFT (101 atoms): 64 s on one shared H100.", "search for poses with the learned potential PET-MAD-S 1.6.0 and D3 (101 atoms): 1,357 s on 16 vCPUs (AMD EPYC).", "r²SCAN+rVV10 first steps from several poses in the DFT code, 2 runs (101 atoms): 1,019 to 1,169 s each on 8 vCPUs (AMD EPYC).", "r²SCAN+rVV10 relaxation, 2 runs (101 atoms): 337 to 631 s each on 8 vCPUs (AMD EPYC, Intel Xeon).", "r²SCAN+rVV10 single point (101 atoms): 520 s on 16 vCPUs (AMD EPYC).", "r²SCAN+rVV10 single point, 2 runs (101 atoms): 414 to 473 s each on 8 vCPUs (AMD EPYC).", "rev-vdW-DF2 relaxation, 2 runs (101 atoms): 474 to 699 s each on 8 vCPUs (AMD EPYC, Intel Xeon).", "rev-vdW-DF2 single point, 2 runs (101 atoms): 99 to 125 s each on 16 vCPUs (AMD EPYC, Intel Xeon).", "vdW-DF2 relaxation, 2 runs (101 atoms): 334 to 541 s each on 8 vCPUs (AMD EPYC, Intel Xeon).", "vdW-DF2 single point, 2 runs (101 atoms): 86 to 238 s each on 16 vCPUs (AMD EPYC, Intel Xeon)."]}